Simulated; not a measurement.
{"film": "hydrogenated amorphous silicon, with 10% H", "guest": "Ag", "charge": "0", "method": "Plane-wave PAW DFT in our DFT code, at Γ, in fixed periodic cells with one added atom of the guest. Many starts were proposed by a learned potential, and r²SCAN found every structure here, with a cutoff of 330 eV, coarse grids and a held total spin. Energies are single points at those structures, with a free spin and the program's search for lower electronic states, in r²SCAN, r²SCAN+rVV10 and PBEsol at 570 eV, and in HSE06 and DD-PBE0 at 510 eV. (The cutoffs are smooth, and the program's warnings quote their upper ends, 10% higher.) Another method may prefer another site, spin or path than r²SCAN's. DD-PBE0 is PBE0 with 1/ε∞ of exact exchange, here 0.09. A full shell with a wide gap was tested for a magnetic state only in r²SCAN. There is no spin–orbit coupling, and no thermal or zero-point term. A cell's highest filled and lowest empty Kohn–Sham levels are given where they lie at the guest, shifted for its images, which can put them outside the gap.", "cells": "The film is modelled by 6 periodic cells, with no surface, which were chosen from 20 for a low energy, a wide gap and few dangling bonds. First learned NEP potentials quenched them from the melt at a median rate of about 20 K/ps and a chosen density, with springs against gas molecules, and the learned PET-MAD-S 1.6 annealed those. r²SCAN, in an earlier build of our DFT code, then aged each by keeping whichever of over 100 local disturbances lowered it, and r²SCAN+rVV10 relaxed it to zero stress. This record uses 3 of them.", "check_against_measurements": "This has only loose comparisons, with trap-limited diffusion in amorphous silicon without hydrogen. r²SCAN's barriers of Cu⁺, Ag⁺ and Li⁺ are 9%, 27% and 41% under those, and neutral Au's is 29% over. In the method's main check, which it missed, singly charged ions' barriers in SiO₂ and As₂Se₃ were about a quarter too low.", "known_errors": "Cells' barriers scatter by a median 21% of their mean. A missed chain leaves a barrier too high, and a missed site too low. Searched twice as hard from another seed, 11 barriers under 2.8 eV moved by a mean of 7% (37% at worst). Higher ones are usually too high: 11 moved by a mean of 12% (39% at worst), mostly downwards. The RPA, at r²SCAN's structures, differed from 113 full shells' barriers by a mean of 4%, and VASP's r²SCAN from 14 barriers by 1%. In cells four times as large, 9 barriers at charge +1 moved by a mean of 1.4%, and 3 other saddles weren't found again. Real films have rarer and deeper traps, and other defects, than a few small cells do.", "film_alone": {"atoms_in_a_cell": {"H": 12, "Si": 108}, "density_g_per_cm3": 2.16, "r²SCAN_permittivity_at_Γ_as_a_median_of_three_cells": {"static": 11.52, "optical": 11.04}, "gap_at_Γ_eV": {"r²SCAN": 1.27, "r²SCAN+rVV10": 1.26, "PBEsol": 1.04, "HSE06": 1.65, "DD-PBE0": 1.51}}, "definitions": "A cell's barrier is the highest top on the lowest chain of hops found that takes the guest from its lowest site to a site at least 10 Å away, and counts from the lowest site. The search, in r²SCAN, pulled the guest from the low sites in many directions, ran elastic bands between some of them, converged the saddles that mattered, and relaxed to both sides of each. The other methods were run only at the first site and r²SCAN's one or two highest tops, so they can miss their own highest. It's that atom's own barrier, with no field and no other defect. The charge is the whole cell's, and the barrier has no correction for its images. The film's strain energy is that of its atoms as they stand, with the guest taken away, over the untouched film. Its lasting change compares the last site with the first, each emptied and relaxed. Two of the film's atoms count as bonded up to 0.33 Å over their covalent radii's sum, unless both are Si, Ge, B or P and they share two or more N, O or C neighbours. A bond is listed as broken or made only if their distance also changes by over 0.5 Å, and a metal's contacts with metals, Si or Ge aren't listed.", "this_charge's_mean_energy_over_the_stablest_at_mid-gap_eV": {"HSE06": 0.18}, "mean_barrier_eV": {"r²SCAN": 1.4, "r²SCAN+rVV10": 1.4, "PBEsol": 1.05, "HSE06": 1.44, "DD-PBE0": 1.32}, "methods_spread_percent_of_r²SCAN's": 28, "methods_agree_on_the_cells'_order": false, "rates": {"about": "log₁₀ of the rate a second of such a move, from each method's mean barrier, with an assumed prefactor of 10¹³ a second, no field, and the film and the charge unchanged. An error of 0.2 eV is 1.5 powers of ten at 400 °C.", "100 °C": {"r²SCAN": -5.9, "r²SCAN+rVV10": -5.9, "PBEsol": -1.2, "HSE06": -6.4, "DD-PBE0": -4.8, "r²SCAN's_slowest_and_fastest_cells": [-14.7, -1.4]}, "400 °C": {"r²SCAN": 2.5, "r²SCAN+rVV10": 2.5, "PBEsol": 5.1, "HSE06": 2.2, "DD-PBE0": 3.1, "r²SCAN's_slowest_and_fastest_cells": [-2.4, 5.0]}}, "by_cell": {"cell 1": {"search": "73 pulls and 12 bands met 63 sites and 2 converged saddles, in 8,408 force calls, of which the last 4,433 gained little or nothing.", "barrier_eV": {"r²SCAN": 2.05, "r²SCAN+rVV10": 2.06, "PBEsol": 1.83, "HSE06": 2.1, "DD-PBE0": 2.0}, "r²SCAN": {"lowest_site": {"film's_bonds_changed": {"broken": {"Si–Si": 2}, "made": {"Si–Si": 1}}, "neighbours_Å": "Si 2.54, Si 2.59, Si 2.62, Si 2.63, Si 3.12", "cell's_moment_μB": 1.0, "guest's_Hirshfeld_moment_μB": 0.07, "film's_strain_energy_eV": 1.11, "atoms_within_3.6_Å_of_the_guest_xyz": "Si 0.63 1.51 1.94; Si 0.09 -1.45 -2.14; Si -1.39 -1.70 1.43; Si -2.59 0.14 0.40; Si -2.08 2.23 -0.66; Si 2.70 0.41 2.02; Si -0.99 1.97 -2.70"}, "highest_top": {"distance_from_the_lowest_site_Å": 8.6, "film's_bonds_changed_since_then": {"broken": {"Si–Si": 5}, "made": {"Si–Si": 5}}, "neighbours_Å": "Si 2.45, Si 2.46, Si 2.47, Si 2.68, Si 2.71, Si 2.81", "cell's_moment_μB": 1.0, "film's_strain_energy_eV": 2.09, "atoms_within_3.6_Å_of_the_guest_xyz": "H -2.24 -0.82 0.44; Si 1.36 -2.03 0.17; Si -0.11 1.76 -1.71; Si 1.42 1.70 1.09; Si -1.44 -0.10 -2.25; Si 1.66 -0.39 2.10; Si -0.15 -2.14 -1.81; H 0.43 2.50 1.87; Si -3.11 -0.16 -0.62; H -1.30 -1.33 2.62"}, "hops": [{"top_eV": 1.01, "top_is": "the highest point of a pull or a band, as no saddle converged", "neighbours_at_the_top_Å": "Si 2.38, Si 2.38, Si 2.47", "next_site_eV": 0.15, "neighbours_there_Å": "Si 2.44, Si 2.58, Si 2.67, Si 2.96, Si 3.12, Si 3.16", "guest_moves_Å": 1.5, "film's_largest_move_Å": 1.4, "lesser_sites_passed": 3}, {"top_eV": 1.63, "top_is": "the highest point of a pull or a band, as no saddle converged", "neighbours_at_the_top_Å": "Si 2.40, Si 2.52, Si 2.80, Si 3.00, Si 3.09", "next_site_eV": 0.06, "neighbours_there_Å": "Si 2.39, Si 2.45, Si 2.46, Si 2.63", "guest_moves_Å": 4.1, "film's_largest_move_Å": 2.0}, {"top_eV": 1.29, "top_is": "the highest point of a pull or a band, as no saddle converged", "neighbours_at_the_top_Å": "Si 2.48, Si 2.50, Si 2.80, Si 2.84, Si 3.07", "next_site_eV": 0.46, "neighbours_there_Å": "Si 2.44, Si 2.49, Si 2.53, Si 2.80", "guest_moves_Å": 1.0, "film's_largest_move_Å": 1.2}, {"top_eV": 1.81, "neighbours_at_the_top_Å": "Si 2.52, Si 2.54, Si 2.60, Si 2.65, Si 2.71, Si 2.83, Si 2.96, Si 3.13", "next_site_eV": 1.61, "neighbours_there_Å": "Si 2.44, Si 2.44, Si 2.58, Si 2.75, Si 2.80, Si 2.87, Si 2.93", "guest_moves_Å": 4.3, "film's_largest_move_Å": 0.4}, {"top_eV": 2.05, "top_is": "the highest point of a pull or a band, as no saddle converged", "neighbours_at_the_top_Å": "Si 2.45, Si 2.46, Si 2.47, Si 2.68, Si 2.71, Si 2.81", "next_site_eV": 1.49, "neighbours_there_Å": "H 1.90, Si 2.68, Si 2.77, Si 2.79, Si 2.88, Si 3.00, Si 3.04", "guest_moves_Å": 5.3, "film's_largest_move_Å": 0.6, "lesser_sites_passed": 1}], "film's_bonds_changed_at_the_end": {"broken": {"Si–Si": 4}, "made": {"Si–Si": 5}}, "lasting_change_in_the_film_eV": -0.17}}, "cell 2": {"search": "151 pulls and 12 bands met 37 sites and 2 converged saddles, in 9,293 force calls, of which the last 4,110 gained little or nothing.", "barrier_eV": {"r²SCAN": 1.06, "r²SCAN+rVV10": 1.06, "PBEsol": 0.82, "HSE06": 1.07, "DD-PBE0": 0.98}, "r²SCAN": {"lowest_site": {"film's_bonds_changed": {"broken": {"Si–Si": 1}}, "neighbours_Å": "Si 2.44, Si 2.57, Si 2.61, Si 2.63, Si 2.93, Si 3.16", "cell's_moment_μB": 1.0, "guest's_Hirshfeld_moment_μB": 0.09, "film's_strain_energy_eV": 0.81, "atoms_within_3.6_Å_of_the_guest_xyz": "Si 0.18 2.43 -0.10; Si 2.51 0.19 -0.49; Si -0.44 -0.88 2.41; Si -2.42 -0.31 0.99; Si 1.96 -2.05 -0.74; Si 1.28 -2.42 1.58; Si 0.37 -2.71 -2.34"}, "highest_top": {"distance_from_the_lowest_site_Å": 8.5, "film's_bonds_changed_since_then": {"made": {"Si–Si": 1}}, "neighbours_Å": "Si 2.48, Si 2.50, Si 2.61, Si 2.67, Si 2.67, Si 2.73, Si 2.74", "cell's_moment_μB": 1.0, "guest's_Hirshfeld_moment_μB": 0.06, "film's_strain_energy_eV": 0.3, "atoms_within_3.6_Å_of_the_guest_xyz": "Si -0.01 -1.40 2.04; Si 0.15 0.20 -2.49; Si 1.29 1.95 -1.17; Si 0.08 2.55 0.79; Si -1.82 -1.90 0.47; Si 0.61 0.95 2.48; Si -0.70 -2.00 -1.74; Si -2.14 2.85 0.07"}, "hops": [{"top_eV": 0.69, "top_is": "the highest point of a pull or a band, as no saddle converged", "neighbours_at_the_top_Å": "Si 2.43, Si 2.56, Si 2.65, Si 2.65, Si 2.69", "next_site_eV": 0.41, "neighbours_there_Å": "Si 2.40, Si 2.52, Si 2.59, Si 2.64, Si 2.79", "guest_moves_Å": 2.9, "film's_largest_move_Å": 0.9}, {"top_eV": 0.82, "top_is": "the highest point of a pull or a band, as no saddle converged", "neighbours_at_the_top_Å": "Si 2.66, Si 2.67, Si 2.68, Si 2.71, Si 2.72, Si 2.78, Si 2.89, Si 3.08, Si 3.08", "next_site_eV": 0.33, "neighbours_there_Å": "Si 2.70, Si 2.70, Si 2.72, Si 2.79, Si 2.91, Si 2.95, Si 3.04", "guest_moves_Å": 3.9, "film's_largest_move_Å": 0.9, "lesser_sites_passed": 1}, {"top_eV": 0.64, "top_is": "the highest point of a pull or a band, as no saddle converged", "neighbours_at_the_top_Å": "Si 2.45, Si 2.53, Si 2.58, Si 2.65, Si 2.71, Si 3.00", "next_site_eV": 0.31, "neighbours_there_Å": "Si 2.91, Si 2.92, Si 2.93, Si 2.94, Si 3.06, Si 3.06, Si 3.11, Si 3.14", "guest_moves_Å": 5.0, "film's_largest_move_Å": 0.2, "lesser_sites_passed": 1}, {"top_eV": 1.06, "neighbours_at_the_top_Å": "Si 2.48, Si 2.50, Si 2.61, Si 2.67, Si 2.67, Si 2.73, Si 2.74", "next_site_eV": 0.32, "neighbours_there_Å": "Si 2.67, Si 2.75, Si 2.77, Si 3.00", "guest_moves_Å": 6.1, "film's_largest_move_Å": 0.4, "lesser_sites_passed": 1}], "film's_bonds_changed_at_the_end": {"made": {"Si–Si": 1}}, "lasting_change_in_the_film_eV": 0.0}}, "cell 3": {"search": "91 pulls and 5 bands met 49 sites and 0 converged saddles, in 5,325 force calls, of which the last 3,914 gained little or nothing.", "barrier_eV": {"r²SCAN": 1.09, "r²SCAN+rVV10": 1.06, "PBEsol": 0.5, "HSE06": 1.16, "DD-PBE0": 0.97}, "r²SCAN": {"lowest_site": {"film's_bonds_changed": {"broken": {"Si–Si": 5}, "made": {"Si–Si": 4}}, "neighbours_Å": "H 1.98, Si 2.44", "cell's_moment_μB": 1.0, "film's_strain_energy_eV": -0.51, "atoms_within_3.6_Å_of_the_guest_xyz": "H -0.89 -1.52 0.90; Si 1.69 1.53 -0.85; H -0.65 -0.67 -2.40; H 1.21 -1.58 2.18; H -2.42 -1.34 -1.39; Si -1.22 -3.02 0.68; H -2.24 1.44 2.07; Si 2.61 -1.37 1.71; H -0.86 3.43 -0.34"}, "highest_top": {"distance_from_the_lowest_site_Å": 7.0, "film's_bonds_changed_since_then": {"made": {"Si–Si": 1}}, "neighbours_Å": "Si 2.49, Si 2.56, Si 2.60, Si 2.70, Si 2.72, Si 2.82, Si 2.86", "cell's_moment_μB": 1.0, "guest's_Hirshfeld_moment_μB": 0.07, "film's_strain_energy_eV": -0.7, "atoms_within_3.6_Å_of_the_guest_xyz": "Si 1.29 -1.76 -1.21; Si -1.73 0.02 1.89; Si 1.17 0.38 -2.30; Si 0.04 1.54 2.21; Si -0.71 1.84 -1.88; Si -0.27 -1.84 2.12; Si -0.76 2.73 0.36; Si 1.81 -2.33 1.00; Si -3.21 -0.32 -0.04; Si 2.29 0.88 2.47; Si -2.71 0.60 -2.24"}, "hops": [{"top_eV": 0.1, "top_is": "the highest point of a pull or a band, as no saddle converged", "neighbours_at_the_top_Å": "H 2.01, Si 2.45, Si 2.53, Si 2.84, Si 3.03", "next_site_eV": -0.03, "neighbours_there_Å": "H 2.00, Si 2.49, Si 2.51, Si 2.54, Si 2.61", "guest_moves_Å": 3.1, "film's_largest_move_Å": 0.4, "lesser_sites_passed": 1}, {"top_eV": 1.09, "top_is": "the highest point of a pull or a band, as no saddle converged", "neighbours_at_the_top_Å": "Si 2.49, Si 2.56, Si 2.60, Si 2.70, Si 2.72, Si 2.82, Si 2.86", "next_site_eV": 0.87, "neighbours_there_Å": "Si 2.56, Si 2.59, Si 2.64, Si 2.76, Si 2.87, Si 2.88, Si 3.06", "guest_moves_Å": 6.1, "film's_largest_move_Å": 0.3, "lesser_sites_passed": 1}, {"top_eV": 0.99, "top_is": "the highest point of a pull or a band, as no saddle converged", "neighbours_at_the_top_Å": "Si 2.58, Si 2.61, Si 2.67, Si 2.71, Si 2.73, Si 2.81, Si 2.98, Si 2.98", "next_site_eV": 0.73, "neighbours_there_Å": "Si 2.55, Si 2.65, Si 2.69, Si 2.71, Si 2.75, Si 2.75, Si 2.98", "guest_moves_Å": 2.4, "film's_largest_move_Å": 0.1}], "film's_bonds_changed_at_the_end": "none", "lasting_change_in_the_film_eV": 0.0}}}, "doubts": ["Some of these results are doubtful; see the notes after them."], "notes_on_the_results": {"doubts": ["At the highest top in cell 1, in r²SCAN, r²SCAN+rVV10, PBEsol, HSE06 and DD-PBE0, much of the spin lies in the film, away from the guest.", "The highest top in cell 1 is the highest point of a pull or a band, as no saddle converged, so it's rough, and more often too high than too low.", "At the highest top in cell 2, in r²SCAN, r²SCAN+rVV10, PBEsol, HSE06 and DD-PBE0, an electron lies in the film, away from the guest.", "At the highest top in cell 2, the program questions the state or energy in HSE06 and DD-PBE0 (gap_may_close).", "At the lowest site in cell 3, in PBEsol, an electron lies in the film, away from the guest.", "At the lowest site in cell 3, in r²SCAN, r²SCAN+rVV10, HSE06 and DD-PBE0, much of the spin lies in the film, away from the guest.", "At the highest top in cell 3, in r²SCAN, r²SCAN+rVV10, PBEsol and DD-PBE0, an electron lies in the film, away from the guest.", "The highest top in cell 3 is the highest point of a pull or a band, as no saddle converged, so it's rough, and more often too high than too low."]}, "run_times": ["further relaxations at one charge, in r²SCAN at the searches' cutoff, in our DFT code, 3 runs (121 atoms): 134 to 186 s each on one H200.", "a stretch of the search for hops, in r²SCAN at the searches' cutoff, in our DFT code, 3 runs (121 atoms): 991 to 1,712 s each on one H200.", "bands that could complete a lower chain, in r²SCAN at the searches' cutoff, in our DFT code, 2 runs (121 atoms): 28 to 51 s each on one H100.", "single points in r²SCAN, with the search for lower states, in our DFT code, 10 runs (120 to 121 atoms): 110 to 526 s each on 8 vCPUs (AMD EPYC).", "single points in r²SCAN, then r²SCAN+rVV10, then PBEsol, with the search for lower states, in our DFT code, 7 runs (121 atoms): 156 to 261 s each on 8 vCPUs (AMD EPYC).", "single points in HSE06, then DD-PBE0, with the search for lower states, in our DFT code, 7 runs (121 atoms): 24 to 34 s each on one H200.", "relaxations of the film with the guest taken out, in r²SCAN at the searches' cutoff, in our DFT code, 3 runs (120 atoms): 645 to 1,173 s each on 4 vCPUs (AMD EPYC)."]}